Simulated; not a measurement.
{"material": "Sr(001) on LaScO₃(100) (orthorhombic perovskite structure)", "family": "metal films on oxides and halides", "design": {"metal": "Sr(001)", "substrate": "LaScO3(100)"}, "interface": "Sr(001) on LaScO₃(100) (orthorhombic perovskite structure)", "metal_structure": "fcc", "model": "A clean film on a clean face, at 0 K. It is strained to a common cell with at least six of its atoms to a layer, and never to a smaller one or a multiple of that, even where the two lattices match, so it usually meets the face at many different sites. The work of adhesion is the work to part them, or twice the metal's surface energy if that is less. The contact angle follows from it by the Young–Dupré equation.", "method": "r²SCAN+rVV10 with PAW at 450 eV, in the DFT code. The learned potential PET-MAD searched for the face's reconstruction and the film's placing, and DFT relaxed the lowest that it found, with the ceramic's lower half held and the film's outer layers rigid. There is no dipole correction. Each material's crystal and surface energy, and an insulator's band edges, were calculated once beforehand, and aren't among this design's timed runs.", "check_against_measurements": {"summary": "The work of adhesion was compared with published wetting, mostly read at second hand (Harding 1970, Ogino 1973, Li 1992, Gladkikh 2015, and others). Nearly all is of liquid drops, whose works were divided by 0.78, the median ratio of the liquids' measured tensions to the calculated surface energies. On 46 pairs, changes were 0.73 J/m² off, against 0.84 for predicting none, but changes of substrate alone were no better than predicting none, and Fe, Co and Ni on silica came out about 1 J/m² too low. So the least change is supported only for a change of metal. A single contact angle, fitted to all pairs, does better, at 0.60. Pairs that reacted in the laboratory were left out, though some are allowed here, such as Ti on MgO. The angle was not scored, and the height and the barrier are unchecked. Three pairs that were found later, on Y₂O₃ and BaTiO₃, were missed by 0.4 to 0.6 J/m², and leave those figures nearly as they are. Only 16 of the listed crystals were compared, so the rest are unchecked, as are films of Sb, Bi and compounds.", "properties": {"work of adhesion": {"bar": "missed, with an error in a change of 0.73 J/m² where at most 0.45 was allowed, and 73% of signs right where 80% were needed", "least_change_taken_as_resolved": "0.8 J/m²"}}, "failed": {"a work of adhesion's change between two substrates": "an error in a change of 0.68 J/m², against a bar of 0.45 and 0.60 for predicting no change"}}, "known_limit": "The work to part is the strained film's, while the metal's surface energy is the unstrained one. The contact angle, the cap on the work of adhesion and any interface energy therefore mix the two, and may be biased where the strain changes the film's area by over 5%, as it does in this cell. The size of that bias wasn't calculated.", "caution": "Some of these results are doubtful; see the notes after them.", "work_of_adhesion_J_per_m2": 0.84, "work_to_part_J_per_m2": 0.95, "work_to_part_before_sides_relax_J_per_m2": 1.35, "work_to_part_by_PET_MAD_J_per_m2": 0.88, "given_back_as_sides_relax_J_per_m2": {"film": 0.09, "ceramic": 0.31}, "contact_angle_degrees": 0, "metal_surface_energy_J_per_m2": 0.42, "ceramic_surface_energy_mean_of_both_faces_J_per_m2": 1.45, "first_layer_above_highest_ceramic_atom_angstrom": 1.96, "first_layer_to_nearest_ceramic_atom": {"Sr–O": {"least_angstrom": 2.35, "mean_angstrom": 2.53, "film_atoms": 8, "film_atoms_near_the_least": 7, "near_means_within_angstrom": 0.35}, "Sr–La": {"least_angstrom": 3.83, "mean_angstrom": 3.91, "film_atoms": 8, "film_atoms_near_the_least": 8, "near_means_within_angstrom": 0.35}, "Sr–Sc": {"least_angstrom": 3.35, "mean_angstrom": 3.8, "film_atoms": 8, "film_atoms_near_the_least": 2, "near_means_within_angstrom": 0.35}}, "in_the_top_angstrom_of_a_cell_of_the_bare_face": "4 O, 1 La and 2 Sc", "area_angstrom2": 137.2, "film_principal_strains": [-0.0095, -0.0591], "angle_as_laid_between_film_shortest_in_plane_bond_and_face_shortest_repeat_degrees": 0.0, "k_mesh": [3, 2, 1], "electron_barrier_with_HSE06_edges_eV": 1.27, "ceramic_HSE06_gap_on_its_mesh_eV": 5.86, "barrier_range_over_the_middle_atoms_eV": 0.3, "barrier_definition": "The bulk's HSE06 conduction edge, lined up on the electrostatic potential at the slab's middle atoms, less the slab's r²SCAN+rVV10 Fermi level. The range is the span of those atoms' line-ups. That span is between single sites of a thin, relaxed slab, and isn't the mean's error. In 173 test designs the innermost atoms alone moved the mean by at most about 0.25 eV.", "bulk_HSE06_and_r2SCAN_edges_seconds_on_16_CPUs": 309, "crystals": ["LaScO₃ is indexed in Pnma, with a = 5.776 Å, b = 8.071 Å, c = 5.665 Å, as DFT relaxed it. It started from the Crystallography Open Database's entry 1532823, which PET-MAD relaxed first."], "structure_relaxed_by_PET_MAD": {"cell_angstrom": [[-8.071, 0.0, 0.0], [0.0, -16.994, 0.0], [0.0, 0.0, 33.282]], "elements": ["O", "O", "O", "O", "O", "O", "La", "La", "La", "O", "O", "O", "Sc", "Sc", "Sc", "Sc", "Sc", "Sc", "O", "O", "O", "La", "La", "La", "O", "O", "O", "O", "O", "O", "O", "O", "O", "O", "O", "O", "La", "La", "La", "O", "O", "O", "Sc", "Sc", "Sc", "Sc", "Sc", "Sc", "O", "O", "O", "La", "La", "La", "O", "O", "O", "O", "O", "O", "O", "O", "O", "O", "O", "O", "La", "La", "La", "O", "O", "O", "Sc", "Sc", "Sc", "Sc", "Sc", "Sc", "O", "O", "O", "La", "La", "La", "O", "O", "O", "O", "O", "O", "O", "O", "O", "O", "O", "O", "La", "La", "La", "O", "O", "O", "Sc", "Sc", "Sc", "Sc", "Sc", "Sc", "O", "O", "O", "La", "La", "La", "O", "O", "O", "O", "O", "O", "Sr", "Sr", "Sr", "Sr", "Sr", "Sr", "Sr", "Sr", "Sr", "Sr", "Sr", "Sr", "Sr", "Sr", "Sr", "Sr", "Sr", "Sr", "Sr", "Sr", "Sr", "Sr", "Sr", "Sr", "Sr", "Sr", "Sr", "Sr", "Sr", "Sr", "Sr", "Sr"], "positions_angstrom": [[-4.155, -10.438, 5.501], [-4.155, -4.773, 5.501], [-4.155, -16.102, 5.501], [-7.952, -10.438, 5.5], [-7.952, -4.773, 5.5], [-7.952, -16.102, 5.5], [-2.018, -5.555, 6.211], [-2.018, -16.884, 6.211], [-2.018, -11.22, 6.211], [-6.054, -7.992, 6.114], [-6.054, -2.327, 6.114], [-6.054, -13.656, 6.114], [-7.97, -8.661, 6.434], [-7.97, -2.997, 6.434], [-7.97, -14.326, 6.434], [-4.138, -8.661, 6.433], [-4.138, -2.997, 6.433], [-4.138, -14.326, 6.433], [-2.018, -8.872, 6.499], [-2.018, -3.208, 6.499], [-2.018, -14.537, 6.499], [-6.055, -11.359, 6.536], [-6.055, -5.694, 6.536], [-6.055, -0.03, 6.536], [-3.653, -6.863, 7.526], [-3.653, -1.199, 7.526], [-3.653, -12.528, 7.526], [-0.382, -6.863, 7.526], [-0.382, -1.199, 7.526], [-0.382, -12.528, 7.526], [-4.447, -9.61, 8.154], [-4.447, -3.946, 8.154], [-4.447, -15.275, 8.154], [-7.659, -9.612, 8.153], [-7.659, -3.947, 8.153], [-7.659, -15.276, 8.153], [-2.019, -8.396, 8.971], [-2.019, -2.731, 8.971], [-2.019, -14.06, 8.971], [-6.054, -6.23, 9.076], [-6.054, -0.566, 9.076], [-6.054, -11.895, 9.076], [-8.049, -11.358, 9.234], [-8.049, -5.694, 9.234], [-8.049, -0.029, 9.234], [-4.059, -11.358, 9.233], [-4.059, -5.694, 9.233], [-4.059, -0.029, 9.233], [-2.018, -10.8, 9.326], [-2.018, -5.135, 9.326], [-2.018, -16.464, 9.326], [-6.054, -8.556, 9.602], [-6.054, -2.891, 9.602], [-6.054, -14.22, 9.602], [-3.618, -7.339, 10.446], [-3.618, -1.675, 10.446], [-3.618, -13.004, 10.446], [-0.418, -7.339, 10.446], [-0.418, -1.675, 10.446], [-0.418, -13.004, 10.446], [-4.424, -10.206, 11.03], [-4.429, -4.517, 10.993], [-4.427, -15.832, 11.02], [-7.683, -10.209, 11.034], [-7.677, -4.518, 10.996], [-7.679, -15.834, 11.024], [-2.016, -5.703, 11.817], [-2.016, -0.048, 11.84], [-2.017, -11.386, 11.806], [-6.055, -8.009, 12.115], [-6.054, -2.331, 12.132], [-6.055, -13.63, 12.189], [-0.047, -8.504, 12.161], [-0.044, -2.836, 12.132], [-0.04, -14.167, 12.163], [-3.99, -8.505, 12.161], [-3.991, -2.836, 12.133], [-3.997, -14.167, 12.163], [-2.02, -9.086, 12.402], [-2.018, -3.38, 12.336], [-2.019, -14.699, 12.375], [-6.052, -11.191, 12.434], [-6.052, -5.582, 12.369], [-6.049, -16.94, 12.367], [-3.589, -6.819, 13.337], [-3.61, -1.128, 13.327], [-3.596, -12.487, 13.411], [-0.447, -6.819, 13.339], [-0.424, -1.128, 13.327], [-0.446, -12.487, 13.412], [-4.42, -9.69, 13.905], [-4.381, -4.007, 13.857], [-4.324, -15.267, 13.979], [-7.695, -9.685, 13.911], [-7.728, -4.004, 13.859], [-7.784, -15.261, 13.984], [-2.015, -8.404, 14.866], [-2.014, -2.793, 14.772], [-2.015, -14.172, 14.843], [-6.054, -6.056, 14.797], [-6.052, -0.405, 14.721], [-6.058, -11.696, 15.148], [-0.098, -11.386, 15.038], [-0.078, -5.706, 14.993], [-0.063, -0.086, 15.077], [-3.945, -11.387, 15.036], [-3.958, -5.709, 14.99], [-3.969, -0.088, 15.079], [-2.023, -10.72, 15.468], [-2.019, -5.102, 15.224], [-2.016, -16.472, 15.277], [-6.055, -8.372, 15.107], [-6.052, -2.708, 14.96], [-6.05, -14.088, 15.01], [-3.88, -7.463, 16.071], [-3.898, -1.922, 16.029], [-3.735, -13.003, 16.4], [-0.157, -7.46, 16.071], [-0.136, -1.92, 16.03], [-0.311, -12.997, 16.408], [-10.094, -11.53, 17.82], [-8.089, -7.403, 18.427], [-8.071, -2.404, 18.332], [-8.059, -14.81, 18.318], [-14.136, -11.375, 17.862], [-12.098, -7.422, 18.428], [-12.111, -2.39, 18.335], [-12.126, -14.812, 18.316], [-10.088, -13.25, 21.708], [-10.083, -9.097, 21.652], [-10.086, -4.779, 21.42], [-10.092, -0.423, 21.518], [-6.051, -13.234, 21.676], [-6.048, -9.076, 21.641], [-6.05, -4.766, 21.404], [-6.058, -0.428, 21.522], [-8.072, -11.13, 24.75], [-8.072, -6.882, 24.75], [-8.072, -2.634, 24.75], [-8.072, -15.379, 24.75], [-12.107, -11.13, 24.75], [-12.107, -6.882, 24.75], [-12.107, -2.634, 24.75], [-12.107, -15.379, 24.75], [-10.09, -13.255, 27.782], [-10.09, -9.006, 27.782], [-10.09, -4.758, 27.782], [-10.09, -0.509, 27.782], [-6.054, -13.255, 27.782], [-6.054, -9.006, 27.782], [-6.054, -4.758, 27.782], [-6.054, -0.509, 27.782]]}, "structure_relaxed_by_DFT": {"cell_angstrom": [[-8.071, 0.0, 0.0], [0.0, -16.994, 0.0], [0.0, 0.0, 33.282]], "elements": ["O", "O", "O", "O", "O", "O", "La", "La", "La", "O", "O", "O", "Sc", "Sc", "Sc", "Sc", "Sc", "Sc", "O", "O", "O", "La", "La", "La", "O", "O", "O", "O", "O", "O", "O", "O", "O", "O", "O", "O", "La", "La", "La", "O", "O", "O", "Sc", "Sc", "Sc", "Sc", "Sc", "Sc", "O", "O", "O", "La", "La", "La", "O", "O", "O", "O", "O", "O", "O", "O", "O", "O", "O", "O", "La", "La", "La", "O", "O", "O", "Sc", "Sc", "Sc", "Sc", "Sc", "Sc", "O", "O", "O", "La", "La", "La", "O", "O", "O", "O", "O", "O", "O", "O", "O", "O", "O", "O", "La", "La", "La", "O", "O", "O", "Sc", "Sc", "Sc", "Sc", "Sc", "Sc", "O", "O", "O", "La", "La", "La", "O", "O", "O", "O", "O", "O", "Sr", "Sr", "Sr", "Sr", "Sr", "Sr", "Sr", "Sr", "Sr", "Sr", "Sr", "Sr", "Sr", "Sr", "Sr", "Sr", "Sr", "Sr", "Sr", "Sr", "Sr", "Sr", "Sr", "Sr", "Sr", "Sr", "Sr", "Sr", "Sr", "Sr", "Sr", "Sr"], "positions_angstrom": [[-4.155, -10.438, 5.501], [-4.155, -4.773, 5.501], [-4.155, -16.102, 5.501], [-7.952, -10.438, 5.5], [-7.952, -4.773, 5.5], [-7.952, -16.102, 5.5], [-2.018, -5.555, 6.211], [-2.018, -16.884, 6.211], [-2.018, -11.22, 6.211], [-6.054, -7.992, 6.114], [-6.054, -2.327, 6.114], [-6.054, -13.656, 6.114], [-7.97, -8.661, 6.434], [-7.97, -2.997, 6.434], [-7.97, -14.326, 6.434], [-4.138, -8.661, 6.433], [-4.138, -2.997, 6.433], [-4.138, -14.326, 6.433], [-2.018, -8.872, 6.499], [-2.018, -3.208, 6.499], [-2.018, -14.537, 6.499], [-6.055, -11.359, 6.536], [-6.055, -5.694, 6.536], [-6.055, -0.03, 6.536], [-3.653, -6.863, 7.526], [-3.653, -1.199, 7.526], [-3.653, -12.528, 7.526], [-0.382, -6.863, 7.526], [-0.382, -1.199, 7.526], [-0.382, -12.528, 7.526], [-4.447, -9.61, 8.154], [-4.447, -3.946, 8.154], [-4.447, -15.275, 8.154], [-7.659, -9.612, 8.153], [-7.659, -3.947, 8.153], [-7.659, -15.276, 8.153], [-2.019, -8.396, 8.971], [-2.019, -2.731, 8.971], [-2.019, -14.06, 8.971], [-6.054, -6.23, 9.076], [-6.054, -0.566, 9.076], [-6.054, -11.895, 9.076], [-8.049, -11.358, 9.234], [-8.049, -5.694, 9.234], [-8.049, -0.029, 9.234], [-4.059, -11.358, 9.233], [-4.059, -5.694, 9.233], [-4.059, -0.029, 9.233], [-2.018, -10.8, 9.326], [-2.018, -5.135, 9.326], [-2.018, -16.464, 9.326], [-6.054, -8.556, 9.602], [-6.054, -2.891, 9.602], [-6.054, -14.22, 9.602], [-3.618, -7.339, 10.446], [-3.618, -1.675, 10.446], [-3.618, -13.004, 10.446], [-0.418, -7.339, 10.446], [-0.418, -1.675, 10.446], [-0.418, -13.004, 10.446], [-4.434, -10.211, 10.996], [-4.439, -4.514, 10.957], [-4.433, -15.832, 10.979], [-7.673, -10.211, 10.995], [-7.669, -4.514, 10.957], [-7.675, -15.832, 10.979], [-2.018, -5.712, 11.856], [-2.018, -0.052, 11.881], [-2.018, -11.42, 11.847], [-6.054, -8.022, 12.018], [-6.054, -2.313, 12.036], [-6.054, -13.611, 12.07], [-0.035, -8.534, 12.179], [-0.025, -2.845, 12.146], [-0.016, -14.178, 12.183], [-4.001, -8.534, 12.179], [-4.012, -2.845, 12.146], [-4.021, -14.178, 12.183], [-2.018, -9.108, 12.362], [-2.018, -3.373, 12.287], [-2.018, -14.684, 12.344], [-6.054, -11.217, 12.475], [-6.054, -5.627, 12.367], [-6.054, -16.937, 12.406], [-3.615, -6.819, 13.269], [-3.623, -1.136, 13.29], [-3.652, -12.474, 13.354], [-0.421, -6.819, 13.27], [-0.412, -1.136, 13.29], [-0.383, -12.476, 13.355], [-4.429, -9.686, 13.903], [-4.416, -4.003, 13.839], [-4.407, -15.304, 13.923], [-7.677, -9.687, 13.902], [-7.69, -4.004, 13.839], [-7.7, -15.306, 13.922], [-2.017, -8.468, 14.897], [-2.018, -2.811, 14.77], [-2.018, -14.189, 14.85], [-6.053, -6.132, 14.728], [-6.054, -0.494, 14.707], [-6.052, -11.697, 15.125], [-0.076, -11.412, 15.063], [-0.068, -5.741, 14.944], [-0.044, -0.111, 15.065], [-3.959, -11.411, 15.062], [-3.968, -5.741, 14.944], [-3.991, -0.111, 15.065], [-2.017, -10.809, 15.345], [-2.018, -5.119, 15.043], [-2.018, -16.49, 15.164], [-6.053, -8.447, 15.234], [-6.054, -2.773, 15.068], [-6.054, -14.103, 15.138], [-3.831, -7.422, 16.034], [-3.871, -1.918, 16.022], [-3.708, -13.104, 16.276], [-0.204, -7.421, 16.034], [-0.164, -1.918, 16.022], [-0.322, -13.102, 16.279], [-10.087, -11.515, 17.797], [-8.103, -7.266, 18.377], [-8.099, -2.353, 18.347], [-8.062, -14.8, 18.322], [-14.126, -11.295, 18.005], [-12.074, -7.269, 18.377], [-12.079, -2.357, 18.346], [-12.116, -14.796, 18.321], [-10.089, -13.235, 21.639], [-10.087, -9.139, 21.534], [-10.09, -4.77, 21.453], [-10.09, -0.391, 21.527], [-6.053, -13.2, 21.616], [-6.052, -9.052, 21.589], [-6.054, -4.75, 21.375], [-6.054, -0.386, 21.514], [-8.071, -11.128, 24.711], [-8.071, -6.88, 24.711], [-8.071, -2.631, 24.711], [-8.071, -15.376, 24.711], [-12.107, -11.128, 24.711], [-12.107, -6.88, 24.711], [-12.107, -2.631, 24.711], [-12.107, -15.376, 24.711], [-10.089, -13.252, 27.744], [-10.089, -9.004, 27.744], [-10.089, -4.755, 27.744], [-10.089, -0.507, 27.744], [-6.054, -13.252, 27.744], [-6.054, -9.004, 27.744], [-6.054, -4.755, 27.744], [-6.054, -0.507, 27.744]]}, "work_of_adhesion_is_capped": "The calculated work to part is larger than the metal's own work of cohesion, so the work of adhesion is the latter. The work to part is the interface's, and a margin of under about 0.1 J/m² doesn't settle which would break first.", "notes_on_the_results": {"warnings": ["The first layer's atoms have moved sideways against one another by 1.0 Å in rms, so that layer has turned or rearranged under the rest of the film, and the results are for that structure. In PET-MAD this placing takes 0.88 J/m² to part, against a median of 0.85 for all 16.", "The ceramic's top, from which the height is taken, is at its highest O, and 0.36 Å above the bare face's. Of the atoms in its outer 1 Å, 7 of 10 O have risen by 0.10 to 0.36 Å, 2 of 10 O have sunk by 0.14 to 0.26 Å and 1 of 3 La has sunk by 0.14 Å. The rest have kept their heights within 0.1 Å."]}, "run_times": ["search of a film's placings with PET-MAD (152 atoms): 210 s on 16 vCPUs (AMD EPYC).", "r²SCAN+rVV10 relaxation of a slab, 5 runs (32 to 152 atoms): 42 to 1,029 s each on 16 vCPUs (AMD EPYC).", "r²SCAN+rVV10 levels of a slab (152 atoms): 120 s on 16 vCPUs (AMD EPYC)."]}